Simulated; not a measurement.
{"formula": "W3MoTe8", "space_group": "P-6m2", "property": "Seebeck coefficient against doping and temperature", "of": {"carriers": "holes"}, "method": {"name": "Boltzmann equation at a constant relaxation time, on r²SCAN's bands with spin–orbit coupling and without rVV10", "program": "The DFT code and BoltzTraP2 26.3.1", "known_error": "In our tests on 18 doped crystals with gaps under 1 eV in r²SCAN, it missed 76 measured coefficients by 24 μV/K in the median, and nine in ten by under 100. Our checks add no k-points between the lines that a note describes, so a value can occasionally be off by several times what they show, above all where many bands cross near an edge, as in a supercell."}, "notes": ["Each mass is that of one parabolic band with as many holes and the same conductivity or Seebeck coefficient. Those are of the holes alone, and count the undoped crystal's own among them.", "While one sign of carrier conducts, the coefficient depends on how the relaxation time changes with energy, and not on its length. The second set of values has scattering in proportion to the density of states, which in doped crystals missed measurements by more, nearly always falling short, and sometimes had the wrong sign.", "Doping only moves the Fermi level in the static crystal's bands, which is crude at 10²¹ per cm³. Phonon drag and polarons are left out, and whether the crystal can be so doped or so heated isn't calculated.", "The remaining notes are on the crystal's structure and ground state.", "Without spin–orbit coupling, a narrow gap in r²SCAN+rVV10 of a compound of Sb, Te, Hg or Tl can be too wide as well as too narrow.", "With spin–orbit coupling a gap in r²SCAN+rVV10 is usually too narrow, so it needn't be nearer the real one than the gap without."], "caution": "Some of these results are doubtful; see the notes after them.", "values": {"net_doping_per_cm3": [1e+18, 1e+19, 1e+20, 1e+21], "seebeck_coefficient_microvolt_per_K": {"300 K": [470, 275, 103, 33], "600 K": [545, 367, 182, 69], "900 K": [86, 370, 243, 107]}, "seebeck_coefficient_with_scattering_by_density_of_states_microvolt_per_K": {"300 K": [407, 219, 57, 4], "600 K": [492, 302, 116, 6], "900 K": [292, 335, 165, 22]}, "seebeck_coefficient_by_axis_microvolt_per_K": {"a": {"300 K": [472, 277, 104, 33], "600 K": [547, 367, 182, 67], "900 K": [104, 373, 242, 105]}, "c": {"300 K": [null, null, null, null], "600 K": [null, null, null, null], "900 K": [null, null, null, null]}}, "conductivity_over_relaxation_time_1e18_per_ohm_m_s": {"300 K": [0.053, 0.52, 4.5, 22], "600 K": [0.042, 0.4, 3.6, 21], "900 K": [0.16, 0.35, 3.0, 20]}, "conductivity_over_relaxation_time_by_axis_1e18_per_ohm_m_s": {"a": {"300 K": [0.077, 0.76, 6.6, 33], "600 K": [0.062, 0.6, 5.4, 31], "900 K": [0.23, 0.52, 4.4, 29]}, "c": {"300 K": [null, null, null, null], "600 K": [null, null, null, null], "900 K": [null, null, null, null]}}, "undoped_seebeck_coefficient_microvolt_per_K": {"600 K": 24, "900 K": -10}, "undoped_seebeck_coefficient_with_scattering_by_density_of_states_microvolt_per_K": {"600 K": 378, "900 K": 248}, "undoped_seebeck_coefficient_by_axis_microvolt_per_K": {"a": {"600 K": 53, "900 K": 9}, "c": {"600 K": null, "900 K": null}}, "undoped_conductivity_over_relaxation_time_1e18_per_ohm_m_s": {"600 K": 0.0089, "900 K": 0.15}, "undoped_conductivity_over_relaxation_time_by_axis_1e18_per_ohm_m_s": {"a": {"600 K": 0.013, "900 K": 0.22}, "c": {"600 K": null, "900 K": null}}, "undoped_carriers_of_each_sign_per_cm3": {"600 K": 1.2e+17, "900 K": 2.6e+18}, "fermi_level_below_the_valence_band_top_eV": {"300 K": [-0.07, -0.01, 0.08, 0.29], "600 K": [-0.21, -0.09, 0.04, 0.28], "900 K": [-0.3, -0.2, -0.01, 0.25]}, "conductivity_mass_in_electron_masses": {"300 K": [0.53, 0.54, 0.63, 1.3], "600 K": [0.69, 0.7, 0.78, 1.3], "900 K": [0.88, 0.89, 0.95, 1.4]}, "seebeck_mass_in_electron_masses": {"300 K": [0.83, 0.83, 0.8, 1.1], "600 K": [0.86, 0.86, 0.89, 1.2], "900 K": [0.97, 0.97, 1.0, 1.3]}, "highest_power_factor_over_relaxation_time_1e10_W_per_m_K2_s": {"300 K": 5.4, "600 K": 12, "900 K": 23}, "doping_at_that_power_factor_per_cm3": {"300 K": 4e+19, "600 K": 2e+20, "900 K": 1e+21}, "seebeck_coefficient_at_that_power_factor_microvolt_per_K": {"300 K": 160, "600 K": 154, "900 K": 107}, "gap_of_these_bands_eV": 0.7}, "structure": {"cell": {"a": 3.54, "c": 28.406}, "sites": [["W", "1a", 0, 0, 0], ["W", "2h", "1/3", "2/3", 0.2501], ["Mo", "1b", 0, 0, 0.5], ["Te", "2g", 0, 0, 0.1868], ["Te", "2g", 0, 0, 0.3134], ["Te", "2h", "1/3", "2/3", 0.0633], ["Te", "2h", "1/3", "2/3", 0.4368]], "relaxed_in": "r²SCAN+rVV10", "starting_structure": "a calculated one from the Alexandria database"}, "ground_state": {"method": "r²SCAN+rVV10", "program": "dft", "energy_above_hull_meV_per_atom": 23, "magnetic_order": "none"}, "notes_on_the_results": {"notes": ["The undoped crystal's own electrons and holes change the coefficient by 10 μV/K or more up to 10¹⁸ per cm³ at 600 K and up to 10¹⁹ at 900 K, and the second set's often at heavier doping and lower temperature too. Those values hang on the gap, and on giving electrons and holes the same relaxation time. r²SCAN usually makes a gap too narrow.", "The bands have a gap of 0.70 eV, against a gap of 0.93 eV without spin–orbit coupling.", "The sums count the calculated bands' states within 1.2 eV of the band edges, with BoltzTraP2's limit on the Fermi function's argument (fd._FD_XMAX) set to 60. For the second set, our script finds the mean squared velocity at each energy in bins of 0.005 meV, on up to eight randomly shifted k-meshes.", "BoltzTraP2 interpolated the bands from 207 k-points that symmetry leaves distinct, and misses further points near the edges by about 2 meV. The crystal's lattice planes lie up to 28.4 Å apart, so each k-point near a band edge was put on a line of 16 across the zone, at right angles to those planes. As a check, the sums were repeated with lines of half as many, and with a Fourier series that is smoother from one line to the next, each time with other random shifts. That changes the given tables of Seebeck coefficients and conductivities by 4% or less, with a coefficient's size taken as at least 86 μV/K and at most 500. Any that it changes by over 5%, or doesn't give, is null, as is an axis's coefficient wherever its conductivity is. So is any mass or power factor that rests on one, or itself changes by over 10%, or whose best doping isn't settled.", "The undoped values hang on the gap, and the coefficient above all on the assumption that electrons and holes have the same relaxation time. At 900 K the two sets disagree even in its sign, so the bands alone don't settle it. At 300 K so few carriers cross the gap that they aren't given.", "The values without an axis are for grains of all orientations side by side. It can conduct under 5% as well along c as it does at best, so the coefficient there is of little use, and a few carriers of the other sign can set it.", "The highest power factor is sought among the dopings of 10¹⁷ to 10²¹ per cm³ that give the coefficient the carriers' own sign, and leave the Fermi level within 0.5 eV of the gap. At 900 K it is still rising at one of those limits."]}, "run_times": {"this_property": ["r²SCAN single point, 2 runs (12 atoms): 13 s (49 k-points) and 31 s (242 k-points) on 4 vCPUs (AMD EPYC).", "r²SCAN single point with band energies (12 atoms, 162 k-points, bands at 61 k-points): 17 s on 16 vCPUs (AMD EPYC).", "r²SCAN single point with band energies (12 atoms, 162 k-points, bands at 11 k-points): 29 s on 4 vCPUs (AMD EPYC).", "r²SCAN+SOC single point with band energies, 2 runs (12 atoms, 64 k-points): 22 s (bands at 32 k-points) and 33 s (bands at 56 k-points) on 16 vCPUs (AMD EPYC).", "r²SCAN+SOC single point with band energies (12 atoms, 64 k-points, bands at 157 k-points): 2.1 min on 16 vCPUs (Intel Xeon).", "BoltzTraP2, band interpolation and Boltzmann transport, 3 runs (12 atoms, 34 bands): from 32 s (115 irreducible k-points) to 1.8 min (207 irreducible k-points) on 4 vCPUs (AMD EPYC), summing to 3.9 min.", "Together these used 73 vCPU-minutes."]}}